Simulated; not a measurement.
{"formula": "SrFe12B6", "space_group": "R-3m", "property": "magnetic ground state among collinear orders", "method": {"name": "r²SCAN", "program": "dft", "known_error": "On metals of V to Ni other than oxides and halides in our tests, it told rightly whether a magnet has a net moment or is an antiferromagnet in 82 of 96, made strong magnets' net moments 14% too large on average, and gave moments to 13 of 22 that have no magnetic order. Its competing phases and elements may have used any of our builds. Put on one zero, their energies agreed within 0.13 meV per atom in nine of ten, but about one magnetic run in fifty ended in another state."}, "notes": ["The moments are spins alone, and a site's is that within a sphere whose radius is about 0.4 of its atom's shortest bond.", "A label such as Fe1 counts that element's sites, in the structure's order.", "Moments that are too large can reverse the polarisation's sign, as they do in iron.", "r²SCAN puts the magnetic metals Cr, Fe and Co too low in energy beside many of their compounds, so one that has been made can seem unstable, most of all where that element is among its competing phases.", "In our tests r²SCAN made most magnetic metals' net moments too large, a few by over half. A weak moment can be several times too large, and even a large one may not be real."], "caution": "Some of these results are doubtful; see the notes after them.", "values": {"magnetic_order": "ferromagnetic", "kind_of_order_is_decided_in_this_method": true, "net_moment_μB_per_formula_unit": 26.46, "magnetisation_T": 1.51, "site_moments_μB": {"Sr": -0.08, "Fe1": 2.04, "Fe2": 2.6, "B": -0.21}, "spin_polarisation_at_fermi_level_percent": -26, "list_of_orders": [{"order": "parallel spins", "energy_meV_per_magnetic_atom": 0}, {"order": "spins opposed in 1/3 of the Fe2–Fe2 pairs at 2.50 Å, 1/3 of the Fe1–Fe2 pairs at 2.54 Å and half of the Fe1–Fe1 pairs at 2.58 Å", "energy_meV_per_magnetic_atom": 134}, {"order": "spins opposed in none of the Fe2–Fe2 pairs at 2.50 Å, none of the Fe1–Fe2 pairs at 2.54 Å and all of the Fe1–Fe1 pairs at 2.58 Å", "energy_meV_per_magnetic_atom": 151}, {"order": "spins opposed in all of the Fe2–Fe2 pairs at 2.50 Å, half of the Fe1–Fe2 pairs at 2.54 Å and none of the Fe1–Fe1 pairs at 2.58 Å", "energy_meV_per_magnetic_atom": 169}]}, "structure": {"cell": {"a": 9.724, "c": 7.501}, "sites": [["Sr", "3a", 0, 0, 0], ["Fe", "18g", 0.3707, 0, 0.5], ["Fe", "18h", 0.0896, 0.9104, 0.3668], ["B", "18h", 0.1501, 0.8499, 0.619]], "relaxed_in": "r²SCAN", "starting_structure": "a guess, made by putting other elements into another crystal's structure, and relaxing or resizing it with learned potentials"}, "ground_state": {"method": "r²SCAN", "program": "dft", "energy_above_hull_meV_per_atom": 119}, "notes_on_the_results": {"notes": ["By their coarse meshes of k-points, the list's energies can be several meV off.", "The polarisation is averaged over about 0.1 eV, and is negative since it favours the minority spin.", "This is the lowest state found from 17 collinear starts. The list's distances and energies, per Fe, are from rougher runs with fewer k-points, on the structure relaxed from parallel spins. With the two compared states relaxed and with the full k-points, the best other state (spins opposed in none of the Fe2–Fe2 pairs at 2.50 Å, all of Fe1–Fe2 at 2.54 Å and all of Fe1–Fe1 at 2.58 Å) lies 99 meV per Fe higher. The list leaves out further states, from +171 up.", "The best other state, which lay at +171 meV per Fe in the rougher runs, has relaxed into a structure that differs from the ground state's by a strain of up to 3.7% and shifts of up to 0.14 Å. A start with parallel spins that is relaxed from there reaches no clearly lower form."]}}